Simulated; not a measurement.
{"material": "amorphous HfO₂", "defect": "In in place of Hf", "method": "These results are calculated by density functional theory, in the hybrid HSE06 unless a key names another functional. The film is modelled by 6 periodic cells, with no surface, which were chosen from 12 for a low energy and a wide gap. First the learned potential PET-MAD-S 1.6 quenched them from the melt at about 70 K/ps, with springs to keep hot anions from pairing. r²SCAN then aged each by keeping whichever of over 100 local disturbances lowered it, and r²SCAN+rVV10 relaxed it to zero stress. Plain r²SCAN then relaxed its atoms once more. Each site is a random Hf atom of a cell. The film only relaxes about the defect, and isn't melted or annealed with it, so an impurity that was there during growth may be bonded otherwise. Our plane-wave PAW DFT code relaxed each charge at fixed volume and spin, first in r²SCAN (500 eV) from distorted starts and from the neighbouring charges' structures, and then in HSE06 (450 eV) from the best of those, at Γ. Spin–orbit coupling and zero-point motion are left out. Charged cells have Kumagai and Oba's correction, and vertical levels that of Gake et al., both in our own code, with the film's dielectric constants from perturbation theory in r²SCAN, at Γ in one to three of its cells.", "known_error": "In our tests, mostly on vacancies, H and main-group guests in oxides and nitrides, a site's thermodynamic level in HSE06 moved by 0.05 eV in VASP at the same structures (root mean square), by 0.2 in a cell four times as large, and by 0.2 with 60% more starts, which moved a mean of six sites by 0.1. Most hardly moved, and a few by 1 eV or more. Those starts moved HSE06's vertical levels by 0.4 eV, and formation energies in both HSE06 and r²SCAN by 0.2, apart from two sites in Si₃N₄. Where we compared them, HSE06's gaps of such cells lay from about 1.5 eV under measured ones (SiO₂ and AlN) to about 1 over (Nb₂O₅), so whether a level near an edge is in a real film's gap isn't settled.", "check_against_measurements": "In HSE06, eleven vertical levels in amorphous oxides were 0.9 eV from measured absorption, photoemission and detrapping energies (root mean square), which misses our bar of 0.6, though an absorption also has the attraction that these leave out. The error in a change was 1.2 eV, against 2.1 for predicting none. HSE06's thermodynamic levels in two silicate glasses failed against redox potentials in melts: under 80% of pairs were in order, and changes were worse than predicting none. A melt compensates each charge and these cells don't, and the errors follow the defect's charge, by about 1 eV for each unit.", "definitions": "A level is the Fermi level at which two relaxed charges are equal in energy, whatever barrier lies between them. A vertical level keeps the atoms of its first charge, and has no attraction between electron and hole. Each method's edges are its own highest filled and lowest empty levels of the same cell with nothing added. They can be tail states, and they and the film's own traps can lie on the miscoordinated atoms that a fast quench leaves. U is the level at which a charge gains an electron less that at which it loses one. It is given only at sites where every carrier is on or beside the defect, and the spin on the In changes in both steps with no bond between anions made or broken, so its mean needn't be the difference of the mean levels. A carrier counts as spread if under about half of it lies in a sphere of 15 atoms' volume. So small a cell can't hold a shallow, hydrogen-like state. A state with no unpaired electron is spin-restricted. Each method has its own state of each charge, which is the lowest that it found, except that one with a spread carrier has to be 0.7 eV lower to count, and one with a carrier trapped elsewhere 0.5 eV. Charges that weren't tried can be lower, as the film itself can trap further carriers. A bond is any contact within 0.45 Å of the covalent radii's sum that no third atom bridges at over 80°. Formation energies have the Fermi level at the method's own valence edge, and exchange atoms with tetragonal In and hcp Hf. They leave out what the glass itself gained, where undoing the defect shows a gain. If the In held all the change, its formal valence would be the charge plus 4. An atom's spin or share is that in its Voronoi cell.", "charges_tried": ["0", "−1", "−2", "−3"], "site": "1 of 6", "place_angstrom": [2.98, 2.38, 4.25], "bonds_of_the_Hf_that_was_there_in_r2scan": "O at 2.08, O at 2.16, O at 2.17, O at 2.19, O at 2.22, O at 2.24, O at 2.26, O at 2.29 Å", "the_host_cells_atoms_by_number_of_bonds_in_r2scan": {"Hf": {"6": 14, "7": 14, "8": 8}, "O": {"2": 1, "3": 41, "4": 29, "5": 1}}, "structure_before_relaxing_made_from_the_r2scan_host": {"lattice_angstrom": [[10.566, 0.143, -0.157], [0.142, 10.863, -0.103], [-0.16, -0.101, 11.085]], "positions_angstrom": {"Hf1": [2.83, 9.88, 4.2], "Hf2": [1.1, 7.46, 5.82], "Hf3": [1.39, 3.92, 6.67], "Hf4": [3.85, 0.9, 6.82], "Hf5": [7.63, 8.93, 0.02], "Hf6": [0.51, 0.97, 2.54], "Hf7": [5.43, 5.91, 0.82], "Hf8": [6.88, 2.79, 9.57], "Hf9": [0.2, 3.37, 9.79], "Hf10": [7.76, 5.95, 9.0], "Hf11": [4.7, 8.28, 9.58], "Hf12": [6.27, 1.46, 5.02], "Hf13": [2.4, 4.17, 1.29], "Hf14": [4.3, 10.54, 1.34], "Hf15": [9.91, 8.02, 3.05], "Hf16": [9.15, 10.54, 5.29], "Hf17": [3.37, 2.3, 9.87], "Hf18": [4.66, 7.24, 6.59], "Hf19": [7.89, 0.35, 2.36], "Hf20": [9.37, 0.56, 10.02], "Hf21": [6.86, 10.21, 8.13], "Hf22": [10.09, 8.23, 8.78], "Hf23": [8.76, 3.55, 6.16], "Hf24": [6.33, 8.5, 3.11], "Hf25": [0.06, 4.59, 3.46], "Hf26": [1.3, 10.69, 7.79], "Hf27": [5.25, 2.62, 1.64], "Hf28": [8.43, 3.65, 1.19], "Hf29": [0.07, 6.25, 0.44], "Hf30": [7.87, 7.48, 5.91], "Hf31": [2.57, 5.91, 9.0], "Hf32": [5.49, 4.24, 6.86], "Hf33": [1.37, 9.25, 11.39], "Hf34": [6.95, 5.21, 3.91], "Hf35": [3.57, 5.76, 3.68], "O36": [3.37, 9.23, 10.92], "O37": [9.57, 8.49, 5.09], "O38": [4.22, 0.54, 4.81], "O39": [8.63, 4.25, 3.15], "O40": [2.27, 2.12, 6.36], "O41": [9.65, 5.28, 9.69], "O42": [1.65, 5.54, 2.61], "O43": [7.63, 1.1, 8.89], "O44": [7.4, 4.0, 7.93], "O45": [3.64, 5.94, 1.58], "O46": [0.39, 12.24, 8.94], "O47": [6.81, 3.52, 5.24], "O48": [5.11, 5.43, 5.17], "O49": [10.19, 3.73, 7.6], "O50": [8.99, 2.66, 10.37], "O51": [10.46, 3.65, 5.08], "O52": [4.62, 2.68, 5.79], "O53": [3.1, 7.26, 5.18], "O54": [4.35, 1.15, 11.2], "O55": [5.33, 8.9, 7.7], "O56": [0.48, 11.11, 0.58], "O57": [2.15, -0.59, 2.12], "O58": [1.9, 2.61, -0.04], "O59": [2.14, 3.74, 8.69], "O60": [1.23, 8.68, 4.12], "O61": [7.28, 10.46, 4.15], "O62": [7.04, 4.73, 10.56], "O63": [3.84, 1.41, 2.5], "O64": [6.16, 7.8, 1.01], "O65": [2.97, 0.69, 8.67], "O66": [1.38, 2.88, 2.81], "O67": [6.01, 9.84, 10.01], "O68": [10.43, 4.32, 0.96], "O69": [8.49, 10.78, 0.35], "O70": [8.93, 7.05, 7.67], "O71": [0.64, 8.7, 7.35], "O72": [0.51, 8.13, 1.46], "O73": [8.61, 9.6, 9.19], "O74": [5.5, 6.5, 3.01], "O75": [8.98, 7.48, 10.52], "O76": [10.68, 6.4, 4.44], "O77": [6.57, 1.85, 3.04], "O78": [4.28, 3.85, 0.23], "O79": [2.4, 4.37, 4.91], "O80": [1.57, 5.08, 10.73], "O81": [3.95, 5.31, 7.51], "O82": [3.97, 3.81, 2.96], "O83": [7.83, 7.12, 3.82], "O84": [8.25, 5.44, 5.61], "O85": [5.99, 8.08, 5.23], "O86": [9.84, 10.76, 3.3], "O87": [0.06, 11.17, 6.43], "O88": [6.11, -0.6, 1.78], "O89": [9.62, 6.34, 2.04], "O90": [6.39, 6.3, 7.3], "O91": [4.21, 6.37, 10.19], "O92": [3.28, 7.69, 8.19], "O93": [6.61, 7.43, 9.67], "O94": [6.91, 2.36, 0.45], "O95": [5.85, 0.65, 6.95], "O96": [9.22, 1.97, 2.02], "O97": [1.09, 7.4, 10.07], "O98": [8.2, 1.56, 5.74], "O99": [6.47, 4.42, 1.95], "O100": [8.0, 9.49, 6.66], "O101": [0.52, 9.84, 9.56], "O102": [8.29, 8.94, 2.13], "O103": [1.32, 5.94, 7.26], "O104": [1.69, 0.76, 4.18], "O105": [2.78, 10.13, 6.31], "O106": [4.37, 9.18, 3.05], "O107": [5.03, 2.86, 8.65], "In108": [2.98, 2.38, 4.25]}}, "gap_in_hse06_ev": 5.63, "gap_in_r2scan_ev": 4.49, "levels": [{"charges": "0/−1", "above_valence_edge_in_hse06_ev": 0.58, "below_conduction_edge_in_hse06_ev": 5.05, "above_valence_edge_in_r2scan_ev": -0.05, "notes_on_hse06": ["Here the spin changes on the atoms beside the In, and hardly on the In itself."]}, {"charges": "−1/−2", "above_valence_edge_in_hse06_ev": 5.31, "below_conduction_edge_in_hse06_ev": 0.33, "above_valence_edge_in_r2scan_ev": 4.47}, {"charges": "−2/−3", "above_valence_edge_in_hse06_ev": 4.24, "below_conduction_edge_in_hse06_ev": 1.39, "above_valence_edge_in_r2scan_ev": 3.51}, {"charges": "−1/−3", "above_valence_edge_in_hse06_ev": 4.77, "below_conduction_edge_in_hse06_ev": 0.86, "above_valence_edge_in_r2scan_ev": 3.99}], "vertical_levels": [{"from_charge": "0", "to_charge": "−1", "above_valence_edge_in_hse06_ev": 2.14, "below_conduction_edge_in_hse06_ev": 3.5}, {"from_charge": "−2", "to_charge": "−1", "above_valence_edge_in_hse06_ev": 3.22, "below_conduction_edge_in_hse06_ev": 2.41}, {"from_charge": "−2", "to_charge": "−3", "above_valence_edge_in_hse06_ev": 5.39, "below_conduction_edge_in_hse06_ev": 0.25}, {"from_charge": "−3", "to_charge": "−2", "above_valence_edge_in_hse06_ev": 3.1, "below_conduction_edge_in_hse06_ev": 2.53}], "u_by_charge_in_hse06_ev": {"−2": -1.06}, "states_in_hse06": [{"charge": "0", "unpaired_electrons": 1, "carriers": "on or beside the defect", "lowest_of_the_charges_tried_at_fermi_levels": "below 0.58 eV", "formation_energy_in_r2scan_ev": 8.4, "bonds_of_the_added_In": "O at 2.15, O at 2.21, O at 2.23, O at 2.23, O at 2.23, O at 2.25, O at 2.27 Å", "atoms_with_most_spin": [{"atom": "O104", "spin": 0.76, "from_the_added_atom_angstrom": 2.3, "bonds": "Hf at 2.12, Hf at 2.14, In at 2.25 Å"}, {"atom": "O57", "spin": 0.15, "from_the_added_atom_angstrom": 3.7, "bonds": "Hf at 2.17, Hf at 2.20, Hf at 2.29, Hf at 2.32 Å"}], "other_minima": [{"uncorrected_energy_over_this_in_hse06_ev": -0.42, "unpaired_electrons": 1, "carriers": "some trapped elsewhere in the film"}], "unpaired_electrons_tried_in_either_method": [1], "starts": {"HSE06": 4, "r²SCAN": 9}, "largest_force_ev_per_angstrom": 0.043, "relaxed_positions_of_atoms_that_moved_over_0.15_angstrom": {"Hf1": [2.96, 9.64, 4.26], "O38": [4.39, 0.19, 4.9], "O53": [3.13, 7.42, 5.16], "O57": [2.16, -0.53, 2.25], "O63": [3.97, 1.39, 2.6], "O79": [2.35, 4.53, 4.92], "O104": [1.77, 0.62, 4.19], "O106": [4.37, 9.03, 2.96]}}, {"charge": "−1", "unpaired_electrons": 0, "lowest_of_the_charges_tried_at_fermi_levels": "above 0.58 eV and below 4.77 eV", "formation_energy_in_r2scan_ev": 8.35, "correction_included_in_hse06_ev": 0.22, "bonds_of_the_added_In": "O at 2.11, O at 2.17, O at 2.19, O at 2.25, O at 2.27, O at 2.29, O at 2.39 Å", "unpaired_electrons_tried_in_either_method": [0], "starts": {"HSE06": 1, "r²SCAN": 8}, "largest_force_ev_per_angstrom": 0.03, "relaxed_positions_of_atoms_that_moved_over_0.15_angstrom": {"O38": [4.39, 0.24, 4.93], "O40": [2.23, 2.11, 6.52], "O63": [3.98, 1.33, 2.58]}}, {"charge": "−2", "unpaired_electrons": 1, "carriers": "on or beside the defect", "formation_energy_in_r2scan_ev": 12.82, "correction_included_in_hse06_ev": 0.54, "bonds_of_the_added_In": "O at 2.17, O at 2.20, O at 2.27, O at 2.29, O at 2.46, O at 2.48 Å", "atoms_with_most_spin": [{"atom": "In108", "spin": 0.41}], "unpaired_electrons_tried_in_either_method": [1], "starts": {"HSE06": 1, "r²SCAN": 13}, "largest_force_ev_per_angstrom": 0.024, "relaxed_positions_of_atoms_that_moved_over_0.15_angstrom": {"Hf2": [1.3, 7.15, 5.77], "Hf22": [10.21, 8.22, 8.61], "Hf26": [1.35, 10.83, 7.73], "O37": [9.36, 8.6, 4.92], "O38": [4.3, 0.4, 4.88], "O40": [2.07, 1.88, 6.83], "O52": [4.58, 2.64, 5.99], "O53": [3.27, 7.52, 5.14], "O65": [3.14, 0.6, 8.78], "O71": [0.7, 8.56, 7.17], "O76": [10.47, 6.47, 4.45], "O79": [2.16, 5.15, 5.17], "O87": [-0.12, 11.13, 6.58], "O103": [1.21, 5.9, 7.46], "O104": [1.6, 0.59, 4.2]}}, {"charge": "−3", "unpaired_electrons": 0, "carriers": "on or beside the defect", "lowest_of_the_charges_tried_at_fermi_levels": "above 4.77 eV", "formation_energy_in_r2scan_ev": 16.33, "correction_included_in_hse06_ev": 1.03, "bonds_of_the_added_In": "O at 2.25, O at 2.31, O at 2.31, O at 2.38, Hf at 2.99 Å", "unpaired_electrons_tried_in_either_method": [0, 2], "starts": {"HSE06": 1, "r²SCAN": 19}, "largest_force_ev_per_angstrom": 0.032, "relaxed_positions_of_atoms_that_moved_over_0.15_angstrom": {"Hf2": [1.3, 7.14, 5.77], "Hf3": [1.49, 3.8, 6.64], "Hf22": [10.22, 8.22, 8.61], "Hf26": [1.36, 10.87, 7.75], "O37": [9.36, 8.6, 4.93], "O38": [4.34, 0.33, 4.92], "O40": [2.03, 1.82, 7.02], "O45": [3.53, 6.12, 1.58], "O46": [0.47, 12.27, 9.07], "O52": [4.68, 2.6, 6.13], "O53": [3.29, 7.58, 5.15], "O60": [1.23, 8.52, 4.12], "O65": [3.23, 0.54, 8.82], "O66": [1.2, 2.87, 2.68], "O71": [0.7, 8.54, 7.18], "O76": [10.46, 6.46, 4.44], "O79": [2.18, 5.26, 5.19], "O82": [3.93, 3.97, 2.9], "O87": [-0.17, 11.1, 6.66], "O103": [1.21, 5.88, 7.46], "O104": [1.56, 0.54, 4.21], "O107": [5.09, 2.96, 8.81], "In108": [2.77, 2.44, 4.31]}}]}